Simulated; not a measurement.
{"formula": "CdSiAs2", "space_group": "I-42d", "property": "dielectric response", "method": {"name": "r²SCAN perturbation theory, at 0 K", "program": "dft", "known_error": "In our tests against measurements, in r²SCAN, electronic permittivities of main-group and closed-shell compounds were typically 4% too high (65 crystals), and static ones under 20 were 4% off (85, mostly measured at room temperature)."}, "notes": ["In our tests on crystals that have gaps under 1.5 eV and no Pb or Bi, the electronic permittivity was up to 40% off.", "The indices and the reflectance, at normal incidence, hold well below the gap and above the vibrations, and the polarisability is by Clausius and Mossotti's relation. A single permittivity is a mean over directions, and the single index and the reflectance follow from the mean electronic permittivity. The principal indices are listed lowest first, and the birefringence is their spread.", "Tensors have x along a and y in the plane of a and b, and a Born tensor is that of the atom at its site's listed position, with a row for each direction of the field.", "The listed frequencies are harmonic, at Γ and transverse, with each degenerate set given once. Stability away from Γ wasn't calculated.", "The static permittivity is for a cell that keeps its shape, so it leaves out any part from a piezoelectric strain."], "structure": {"cell": {"a": 5.918, "c": 10.934}, "sites": [["Cd", "4a", 0, 0, 0], ["Si", "4b", 0, 0, 0.5], ["As", "8d", 0.2905, 0.25, 0.125]], "relaxed_in": "r²SCAN", "starting_structure": "a calculated one from the Materials Project"}, "values": {"static_permittivity": 13.9, "electronic_permittivity": 11.4, "ionic_permittivity": 2.48, "refractive_index": 3.38, "principal_refractive_indices": [3.371, 3.385, 3.385], "birefringence": 0.014, "reflectance_below_the_gap": 0.295, "electronic_polarisability_Å3_per_formula_unit": 17.8, "static_permittivity_tensor": [[14.1, 0, 0], [0, 14.1, 0], [0, 0, 13.5]], "electronic_permittivity_tensor": [[11.5, 0, 0], [0, 11.5, 0], [0, 0, 11.4]], "born_charges_e": [{"site": "Cd", "mean": 2.18, "tensor": [[2.36, 0, 0], [0, 2.36, 0], [0, 0, 1.82]]}, {"site": "Si", "mean": 2.02, "tensor": [[1.99, -0.19, 0], [0.19, 1.99, 0], [0, 0, 2.1]]}, {"site": "As", "mean": -2.1, "tensor": [[-2.15, 0, 0], [0, -2.2, 0.27], [0, 0.14, -1.96]]}], "infrared_active_frequencies_cm-1": [51, 83, 116, 179, 193, 200, 367, 367, 386], "permittivity_that_each_adds": [0.09, 0.16, 0.51, 0.43, 0.2, 0.28, 0.28, 0.01, 0.54], "other_optical_frequencies_cm-1": [77, 183, 194, 214, 220, 380], "highest_polar_longitudinal_frequency_cm-1": 399}, "measured": ["Measured: electronic permittivity 11.6 (in the basal plane)."], "ground_state": {"method": "r²SCAN", "program": "dft", "energy_above_hull_meV_per_atom": 0, "magnetic_order": "none"}, "notes_on_the_results": {"notes": ["Of the 2.48 that the ions add to the mean permittivity, 0.54 comes from the vibration at 386 cm⁻¹ (kinetic energy 80% Si and 20% As), 0.51 from that at 116 cm⁻¹ (51% As, 33% Cd and 16% Si) and 0.43 from that at 179 cm⁻¹ (59% As and 32% Cd). The lowest vibration that adds 0.1 or more is at 83 cm⁻¹ (43% Cd, 39% As and 18% Si), and adds 0.16. The polar vibrations' mean frequency, weighted by what each adds and taken over inverse squares, is 161 cm⁻¹. That leaves out those under 83 cm⁻¹, which together add only 0.09.", "The lowest optical vibration's kinetic energy is 64% Cd and 34% As, and the highest one's 80% Si and 20% As.", "The remaining notes are on the crystal's structure and ground state.", "At its size, the gap in r²SCAN is typically 20 to 40% too narrow, by our tests, and can be under half the real one."]}, "run_times": {"this_property": ["r²SCAN DFPT Γ-point phonons, permittivity and Born charges with their ground state (8 atoms, 147 k-points, 256-point k-mesh for the field's response in a reduced basis): 6.3 min on 16 vCPUs (Intel Xeon).", "r²SCAN DFPT permittivity and Born charges with their ground state (8 atoms, 432 k-points, 1,344-point k-mesh for the field's response in a reduced basis): 22 min on 16 vCPUs (Intel Xeon).", "Together these used 7.5 vCPU-hours."]}}